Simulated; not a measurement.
{"formula": "BiGaO2S", "space_group": "P4mm", "property": "Seebeck coefficient against doping and temperature", "of": {"carriers": "electrons"}, "method": {"name": "Boltzmann equation at a constant relaxation time, on r²SCAN's bands with spin–orbit coupling", "program": "The DFT code and BoltzTraP2 26.3.1", "known_error": "In our only tests with gaps over 1 eV in r²SCAN, on three oxides and TiCoSb, whose gaps reach 2.2 eV, it fell short of all 14 measured coefficients, typically by a third."}, "notes": ["BoltzTraP2 interpolated the bands from 360 k-points that symmetry leaves distinct, and misses further points near the edges by about 1 meV.", "Each mass is that of one parabolic band with as many electrons and the same conductivity or Seebeck coefficient.", "The values without an axis are for grains of all orientations side by side.", "While one sign of carrier conducts, the coefficient depends on how the relaxation time changes with energy, and not on its length. The second set of values has scattering in proportion to the density of states, which in doped crystals missed measurements by more, nearly always falling short, and sometimes had the wrong sign.", "Doping only moves the Fermi level in the static crystal's bands, which is crude at 10²¹ per cm³. Phonon drag and polarons are left out, and whether the crystal can be so doped or so heated isn't calculated."], "caution": "Some of these results are doubtful; see the notes after them.", "values": {"net_doping_per_cm3": [1e+18, 1e+19, 1e+20, 1e+21], "seebeck_coefficient_microvolt_per_K": {"300 K": [-355, -169, -48, null], "600 K": [-445, -252, -94, null], "900 K": [-502, -307, -137, null]}, "seebeck_coefficient_with_scattering_by_density_of_states_microvolt_per_K": {"300 K": [-309, -129, -26, null], "600 K": [-394, -203, -52, null], "900 K": [-444, -249, -77, null]}, "seebeck_coefficient_by_axis_microvolt_per_K": {"a": {"300 K": [-356, -170, -49, null], "600 K": [-447, -253, -97, null], "900 K": [-506, -311, -143, null]}, "c": {"300 K": [-353, -167, -46, null], "600 K": [-441, -247, -85, null], "900 K": [-491, -295, -118, null]}}, "conductivity_over_relaxation_time_1e18_per_ohm_m_s": {"300 K": [0.081, 0.81, 7.4, null], "600 K": [0.078, 0.78, 7.2, null], "900 K": [0.075, 0.74, 6.9, null]}, "conductivity_over_relaxation_time_by_axis_1e18_per_ohm_m_s": {"a": {"300 K": [0.089, 0.88, 8.2, null], "600 K": [0.086, 0.86, 8.0, null], "900 K": [0.083, 0.83, 7.8, null]}, "c": {"300 K": [0.066, 0.65, 5.7, null], "600 K": [0.062, 0.62, 5.4, null], "900 K": [0.058, 0.57, 5.0, null]}}, "undoped_seebeck_coefficient_microvolt_per_K": {"900 K": -477}, "undoped_seebeck_coefficient_with_scattering_by_density_of_states_microvolt_per_K": {"900 K": -952}, "undoped_seebeck_coefficient_by_axis_microvolt_per_K": {"a": {"900 K": -381}, "c": {"900 K": -824}}, "undoped_conductivity_over_relaxation_time_1e18_per_ohm_m_s": {"900 K": 0.00019}, "undoped_conductivity_over_relaxation_time_by_axis_1e18_per_ohm_m_s": {"a": {"900 K": 0.00023}, "c": {"900 K": 0.00013}}, "undoped_carriers_of_each_sign_per_cm3": {"900 K": 2000000000000000.0}, "fermi_level_above_the_conduction_band_bottom_eV": {"300 K": [-0.04, 0.03, 0.22, null], "600 K": [-0.14, -0.01, 0.2, null], "900 K": [-0.26, -0.07, 0.18, null]}, "conductivity_mass_in_electron_masses": {"300 K": [0.35, 0.35, 0.38, null], "600 K": [0.36, 0.36, 0.39, null], "900 K": [0.38, 0.38, 0.41, null]}, "seebeck_mass_in_electron_masses": {"300 K": [0.34, 0.34, 0.35, null], "600 K": [0.34, 0.34, 0.36, null], "900 K": [0.36, 0.36, 0.39, null]}, "highest_power_factor_over_relaxation_time_1e10_W_per_m_K2_s": {"300 K": 2.5, "600 K": 7.9, "900 K": 15}, "doping_at_that_power_factor_per_cm3": {"300 K": 5e+20, "600 K": 5e+20, "900 K": 5e+20}, "seebeck_coefficient_at_that_power_factor_microvolt_per_K": {"300 K": -30, "600 K": -53, "900 K": -77}, "with_a_coefficient_of_at_least_100_microvolt_per_K": {"highest_power_factor_over_relaxation_time_1e10_W_per_m_K2_s": {"300 K": 2.4, "600 K": 6.6, "900 K": 14}, "doping_at_that_power_factor_per_cm3": {"300 K": 2e+19, "600 K": 5e+19, "900 K": 2e+20}, "seebeck_coefficient_at_that_power_factor_microvolt_per_K": {"300 K": -134, "600 K": -133, "900 K": -101}}, "gap_of_these_bands_eV": 1.73}, "structure": {"cell": {"a": 3.781, "c": 5.647}, "sites": [["Bi", "1a", 0, 0, 0], ["Ga", "1b", 0.5, 0.5, 0.3658], ["O", "2c", 0.5, 0, 0.246], ["S", "1b", 0.5, 0.5, 0.7605]], "relaxed_in": "r²SCAN", "starting_structure": "a calculated one from the Open Quantum Materials Database"}, "ground_state": {"method": "r²SCAN", "program": "dft", "energy_above_hull_meV_per_atom": 73, "magnetic_order": "none"}, "notes_on_the_results": {"notes": ["The bands have a gap of 1.73 eV, against a gap of 1.81 eV without spin–orbit coupling.", "Within 0.3 eV of their bottom, the conduction bands have minima at Γ (one valley).", "The undoped values hang on the gap, and the coefficient above all on the assumption that electrons and holes have the same relaxation time. At 900 K they hold only for a perfect crystal, since a real one's defects can outnumber so few carriers. At 900 K the coefficient can be tens of μV/K off, since the sums count no state over 18 kT from the Fermi level. At 300 and 600 K the gap is too wide for the sums to give them.", "A null Seebeck coefficient at one doping is where the Fermi level would lie over 0.5 eV beyond the gap, which wasn't calculated.", "The highest power factor is sought among the dopings of 10¹⁷ to 10²¹ per cm³ that give the coefficient the carriers' own sign, and leave the Fermi level within 0.5 eV of the gap. At 300 and 600 K it is still rising at one of those limits. At 300, 600 and 900 K its coefficient is under 100 μV/K in size, so the carriers' own conduction of heat would leave a poor thermoelectric.", "The remaining notes are on the crystal's structure and ground state.", "Spin–orbit coupling narrows the gap in r²SCAN little, if at all. In our tests on such compounds of Pb, Bi or Po, that gap was typically 20 to 30% narrower than HSE06's, which may itself be too wide."]}, "run_times": {"this_property": ["r²SCAN+SOC single point with band energies (5 atoms, 100 k-points, bands at 60 k-points): 22 s on 4 vCPUs (Intel Xeon).", "r²SCAN+SOC single point with band energies, 2 runs (5 atoms, 100 k-points): 14 s (bands at 158 k-points) and 15 s (bands at 182 k-points) on 16 vCPUs (Intel Xeon).", "BoltzTraP2, band interpolation and Boltzmann transport (5 atoms, 8 bands, 360 irreducible k-points): 6 s on 4 vCPUs (AMD EPYC).", "BoltzTraP2, band interpolation and search for valleys (5 atoms, 8 bands, 360 irreducible k-points): 4 s on 4 vCPUs (AMD EPYC).", "Together these used 9.9 vCPU-minutes."]}}